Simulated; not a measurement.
{"formula": "C16H20CoN14", "space_group": "P-1", "property": "Bader charges", "method": {"name": "r²SCAN+rVV10, with Bader's analysis of the density", "program": "our DFT code", "known_error": "In our tests on over 100 crystals, our DFT code's and VASP's mean charges of an element differed by 0.01 e in the median, and by about 0.3 e at most, in perchlorates, where our DFT code's match a calculation with all the electrons."}, "notes": ["Sites are numbered by element in the order of the structure's list, and are given only where an element's atoms differ by 0.05 e or more.", "A Bader charge is not an oxidation state: in a salt it's usually smaller, and in an alloy it also counts how the atoms share the space.", "Our own script averages the atoms' charges, and gives any maximum of the density on a bond between two like atoms of a non-metal or metalloid to those atoms.", "The remaining notes are on the crystal's structure and ground state.", "Without a U, the gap in r²SCAN+rVV10 of a compound with moments on an open d shell can be several times too narrow.", "r²SCAN+rVV10 can choose the wrong magnetic order, or give one to a crystal that really has none."], "caution": "The crystal's structure or ground state is in some doubt; see the notes after the results.", "values": {"mean_charges_e": {"Co": 1.34, "C": 0.91, "N": -1.33, "H": 0.14}, "charges_of_unlike_sites_e": {"C1": 1.24, "C2": 1.74, "C3": 1.25, "C4": 1.69, "C5": 0.36, "C6": 0.32, "C7": 0.32, "C8": 0.34, "N1": -1.29, "N2": -1.4, "N3": -1.24, "N4": -1.52, "N5": -1.25, "N6": -1.31, "N7": -1.33, "H1": 0.51, "H2": 0.51, "H3": 0.06, "H4": 0.05, "H5": 0.06, "H6": 0.06, "H7": 0.03, "H8": 0.04, "H9": 0.03, "H10": 0.05}, "mean_basin_volumes_Å3": {"Co": 9.5, "C": 7.4, "N": 15.4, "H": 5.3}}, "structure": {"cell": {"a": 6.529, "b": 8.025, "c": 9.312, "alpha": 68.69, "beta": 81.21, "gamma": 83.96}, "sites": [["Co", "1a", 0, 0, 0], ["C", "2i", 0.0373, 0.1855, 0.6715], ["C", "2i", 0.1425, 0.7251, 0.8381], ["C", "2i", 0.1461, 0.9197, 0.2933], ["C", "2i", 0.2277, 0.6205, 0.0862], ["C", "2i", 0.2963, 0.3766, 0.553], ["C", "2i", 0.298, 0.2966, 0.7313], ["C", "2i", 0.3792, 0.1128, 0.1408], ["C", "2i", 0.4152, 0.0662, 0.3125], ["N", "2i", 0.1082, 0.3054, 0.5347], ["N", "2i", 0.1311, 0.7257, 0.7137], ["N", "2i", 0.1384, 0.1632, 0.7881], ["N", "2i", 0.143, 0.7434, 0.9711], ["N", "2i", 0.2064, 0.0054, 0.1471], ["N", "2i", 0.2528, 0.941, 0.3962], ["N", "2i", 0.2974, 0.5221, 0.1964], ["H", "2i", 0.0594, 0.3249, 0.431], ["H", "2i", 0.2243, 0.876, 0.5136], ["H", "2i", 0.2558, 0.3989, 0.7839], ["H", "2i", 0.2849, 0.5225, 0.5083], ["H", "2i", 0.3367, 0.2553, 0.0865], ["H", "2i", 0.3949, 0.1851, 0.3449], ["H", "2i", 0.4323, 0.333, 0.4885], ["H", "2i", 0.4492, 0.2363, 0.7647], ["H", "2i", 0.4308, 0.9973, 0.6645], ["H", "2i", 0.5168, 0.0806, 0.071]], "relaxed_in": "r²SCAN+rVV10", "starting_structure": "a measured one from the Crystallography Open Database"}, "ground_state": {"method": "r²SCAN+rVV10", "program": "our DFT code", "energy_above_hull_meV_per_atom": 207, "magnetic_order": "ferromagnetic", "kind_of_order_is_decided_in_this_method": false}, "notes_on_the_results": {"notes": ["The remaining notes are on the crystal's structure and ground state.", "Its volume ends 6% smaller than in the measured structure from which it began. The calculation leaves out thermal and zero-point expansion.", "The magnetic order is undecided, since the lowest states are too close to rank with confidence.", "With one of its ions in another spin state, the crystal lies lower than in the state to which the values belong."]}, "run_times": {"this_property": ["Our DFT code, r²SCAN+rVV10 single point with Bader charges (51 atoms, 96 k-points, spin-polarised): 93 s on 16 vCPUs (AMD EPYC)."]}}